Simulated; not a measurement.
{"formula": "La3CoWO6S3", "space_group": "P6_3/m", "property": "point defect", "of": {"defect": "N on S's site"}, "method": {"name": "r²SCAN supercell at one k-point, searched from several starting structures in PBEsol, corrected for its size, and set against HSE06's band edges", "program": "VASP 6.6.1, with our DFT code for the band edges and the permittivity, and pydefect 0.10.1 for the correction", "known_error": "Twenty-four acceptors' levels were 0.26 eV from measured ones on average, and mostly too deep; formation energies were 0.5 eV off for Schottky and Frenkel pairs, nearly all in halides, and a like calculation of neutral oxygen vacancies was 0.8 eV off."}, "notes": ["Charges from +1 to −1 were calculated, in a supercell of 84 atoms whose images lie 10.9 Å apart. There, at one mean-value k-point, away from Γ, VASP relaxed nine defect structures with PBEsol, and then, with r²SCAN, the best at each charge that the defect held. A relaxation stops, often at its first step in the second functional, once it is predicted to gain under 4 meV more in the first or 8 meV in the second, and that gain is counted. One that runs out of steps may have up to 50 meV left. The size correction (after Kumagai and Oba) uses a static permittivity of 22 to 25 by axis.", "Only the nearest neighbours are listed, so longer bonds may be left out. The host's Co may turn high-spin beside a defect, which wasn't sought, so lower states may have been missed.", "The remaining notes are on the crystal's structure and ground state.", "The gap in r²SCAN is typically 20 to 30% too narrow, by our tests."], "caution": "Some of these results are doubtful; see the notes after them.", "structure": {"cell": {"a": 9.385, "c": 5.539}, "sites": [["La", "6h", 0.4055, 0.09, 0.25], ["Co", "2b", 0, 0, 0], ["W", "2c", "1/3", "2/3", 0.25], ["O", "12i", 0.1626, 0.5265, 0.0259], ["S", "6h", 0.0441, 0.8318, 0.25]], "relaxed_in": "r²SCAN", "starting_structure": "a calculated one from the Alexandria database"}, "values": {"stable_charges": null, "transition_levels": null, "formation_energy_with_fermi_level_at_valence_band_top_eV": null, "formation_energy_with_fermi_level_in_mid_gap_eV": null}, "ground_state": {"method": "r²SCAN", "program": "our DFT code", "energy_above_hull_meV_per_atom": 0, "magnetic_order": "none"}, "notes_on_the_results": {"notes": ["The band edges are HSE06's, by our DFT code, 2.0 eV apart. Aligned by the mean electrostatic potential, HSE06's valence-band top lies 0.27 eV below r²SCAN's, and its conduction-band bottom 0.44 eV above r²SCAN's, whose gap is 1.26 eV with the supercell's settings. These values leave out spin–orbit coupling, which hardly changes the ground state's gap. Unless it is said below, a deep level stays put while those edges move, so its depth changes by that edge's shift.", "The defect's levels aren't settled, since at a charge of +1 a run didn't finish or didn't settle.", "The study goes on without counting those runs of the defect, so none of the numbers below is settled. As the Fermi level rises through the gap, the defect's charge goes from +1 to 0, then −1. (+1/0) lies 0.31 eV above the valence-band top and 1.67 eV below the conduction-band bottom. (0/−1) lies 1.46 eV above the valence-band top and 0.52 eV below the conduction-band bottom. A missing state could only deepen the acceptor level.", "At a charge of −1, it has 2 Co at 1.88 Å and 4 La at 2.78 to 3.41 Å, where S had 2 Co at 2.29 Å and 4 La at 2.97 to 3.22 Å, and lies 0.3 Å off the site. At a charge of 0, with one unpaired electron and 89% of the atoms' spin on one N and two Co, it has 2 Co at 1.79 Å and 2 La at 2.91 to 3.05 Å, where S had 2 Co at 2.29 Å and 4 La at 2.97 to 3.22 Å (of which 2 La are now 3.46 to 3.48 Å away), and lies 0.4 Å off the site. At a charge of +1, it has 2 Co at 1.72 Å and 1 La at 2.82 Å, where S had 2 Co at 2.29 Å and 4 La at 2.97 to 3.22 Å (of which 3 La are now 3.31 to 3.59 Å away), and lies 0.6 Å off the site.", "Formation energy, not settled: 2.13 eV with the Fermi level in mid-gap (1.82 eV at the valence-band top and 1.61 eV at the conduction-band bottom), under the conditions of growth that favour the defect most, with chemical potentials, counted from the elements at 0 K, of −1.03 eV for N and −1.06 eV for S, in equilibrium with elemental Co, N₂ gas at 1000 K and 1 bar, solid WS₂ from the Materials Project, solid La₂O₂S from the Materials Project and solid La₂WO₆ from the Materials Project.", "At a charge of −1 the defect can capture a hole from the valence-band top, which frees 1.46 eV. Its luminescence isn't settled, since its levels aren't, so these numbers are only for information. The atoms then move, by 3.2 amu^½ Å in mass-weighted distance, and give 0.46 eV to phonons, so the emission peaks at 1.00 eV. Of that relaxation, 0.18 eV is the correction for the cell's size, mostly for the ions' polarisation beyond it. The motion and its forces are only those within the cell. By the forces that set off that motion, the phonons' mean energy is 43 meV, and so the Huang–Rhys factor is 11. That makes the band 0.33 eV wide at half its height in the cold, and 0.40 eV at 300 K. The two states' parabolas cross 0.54 eV up, which is the classical barrier to capture without light. Any error in HSE06's gap passes into these energies.", "At a charge of +1 at least one starting structure didn't settle, or rearranged the whole cell, and is left out. Not every starting structure settled in the search for a distortion that traps a hole at a charge of −1, so a lower state at a charge of 0 may have been missed."]}, "run_times": {"this_property": ["Our DFT code, HSE06 single point with band energies (28 atoms, 45 k-points, bands at 3 k-points): 6.4 min on 16 vCPUs (AMD EPYC).", "Our DFT code, r²SCAN single point with band energies (28 atoms, 54 k-points, bands at 4 k-points): 25 s on 4 vCPUs (AMD EPYC).", "Our DFT code, r²SCAN DFPT Γ-point phonons, permittivity and Born charges with their ground state (28 atoms, 96 k-points, further k-points of its own for the field's response): 2.5 min on 16 vCPUs (AMD EPYC).", "pydefect, finite-size charge corrections, 8 runs: 2 to 4 s each on 4 vCPUs, summing to 18 s.", "Its runs, timed or not, include those on the perfect crystal, and any on an element, but not those behind its hull of competing phases."]}}